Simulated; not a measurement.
{"formula": "Sr3Ta6Si4O26", "space_group": "P-62m", "property": "point defect", "of": {"defect": "P on Si's site"}, "method": {"name": "HSE06 supercell at one k-point, with the atoms held where r²SCAN left them after a search in PBEsol, and corrected for its size", "program": "VASP 6.6.1, with our DFT code for the band gap and the permittivities, and pydefect 0.10.1 for the correction"}, "notes": ["Charges from +1 to −1 were calculated, in a supercell of 117 atoms whose images lie 11.7 Å apart. There, at one mean-value k-point, away from Γ, VASP relaxed twelve defect structures with PBEsol, and then, with r²SCAN, the best at each charge that the defect held. A relaxation stops, often at its first step in the second functional, once it is predicted to gain under 4 meV more in the first or 8 meV in the second, and that gain is counted. One that runs out of steps may have up to 50 meV left. The size correction (after Kumagai and Oba) uses a static permittivity of 30 to 71 by axis.", "Only the nearest neighbours are listed, so longer bonds may be left out.", "A shallow level's depth isn't the hybrid's own, since the model takes its mass and permittivity from the study in r²SCAN. In such a compound of Ta, HSE06's gap may be too wide as well as too narrow, and the levels' depths err with it.", "The remaining notes are on the crystal's structure and ground state.", "In a wide-gap oxide of Ti, V, Nb, Ta, Mo or W, the gap in r²SCAN is typically 0 to 15% below the measured edge of absorption, by our tests."], "caution": "Some of these results are doubtful; see the notes after them.", "structure": {"cell": {"a": 8.932, "c": 7.633}, "sites": [["Sr", "3f", 0.3993, 0, 0], ["Ta", "6i", 0.7616, 0, 0.255], ["Si", "4h", "1/3", "2/3", 0.2891], ["O", "2d", "1/3", "2/3", 0.5], ["O", "3f", 0.7848, 0, 0], ["O", "3g", 0.713, 0, 0.5], ["O", "6i", 0.187, 0, 0.2713], ["O", "12l", 0.1774, 0.6868, 0.2061]], "relaxed_in": "r²SCAN", "starting_structure": "a measured one from the Crystallography Open Database"}, "values": {"host_band_gap_eV": 4.71, "stable_charges": [1, 0], "transition_levels": [{"charges": "+1/0", "above_valence_band_eV": 4.71, "below_conduction_band_eV": 0.0, "kind": "shallow donor"}]}, "ground_state": {"method": "r²SCAN", "program": "our DFT code", "energy_above_hull_meV_per_atom": 5, "magnetic_order": "none"}, "notes_on_the_results": {"notes": ["VASP then ran HSE06 on three of the defect's structures and on the perfect cell, with the atoms held. Those are the states that were stable in r²SCAN or might become so, and the hybrid hasn't tested any other charge. The valence-band top is the perfect cell's highest level, moved by r²SCAN's step from its k-point to the true top, and the gap of 4.7 eV is HSE06's by our DFT code. These values leave out spin–orbit coupling, which narrows the ground state's gap by 0.04 eV.", "As the Fermi level rises through the gap, the defect's charge goes from +1 to 0. (+1/0) is shallow: no deeper state of its electron was found, and a hydrogen-like model with a calculated band mass of 1.2 free-electron masses binds it by under 0.01 eV. No negative state was found to be stable in the gap (though the crossing (+1/−1) lies only 0.12 eV inside the conduction band).", "Counting from the valence-band top, the study from r²SCAN's energies, in the same gap, has (+1/0) shallow, under 0.01 eV from the conduction-band bottom by a hydrogen-like model.", "At a charge of +1, it has 4 O at 1.53 Å, where Si had 4 O at 1.62 Å.", "In HSE06 some of the charge is in a band at a charge of 0, so that state is left out.", "These further numbers aren't settled. A state at a charge of 0 isn't counted, since some of the charge is in a band. If it is counted, then by HSE06's own states, at +1, 0 and −1, (+1/0) lies 0.08 eV below the conduction-band bottom. The energy of so spread an electron depends on the cell. At its one k-point, the perfect crystal's lowest empty level lies 0.03 eV above the conduction-band bottom, and the electron gains up to 0.08 eV by exchange with itself."], "on_the_method": {"known_error": "Twenty donors' levels were 0.13 eV from measured ones on average, but the eight deeper than 0.1 eV were 0.3 off and the worst 1.2."}}, "run_times": {"this_property": ["Our DFT code, HSE06 single point (39 atoms, 3×3×3 k-mesh): 2.5 min on 16 vCPUs (AMD EPYC).", "Our DFT code, r²SCAN single point with band energies (39 atoms, 4×4×4 k-mesh, bands at 4 k-points): 16 s on 16 vCPUs (AMD EPYC).", "Our DFT code, r²SCAN DFPT Γ-point phonons, permittivity and Born charges with their ground state (39 atoms, 3×3×3 k-mesh, further k-points of its own for the field's response): 2.7 min on 16 vCPUs (AMD EPYC).", "pydefect, finite-size charge corrections, 14 runs: 2 to 4 s each on 4 vCPUs (AMD EPYC), summing to 37 s.", "Its runs, timed or not, include those on the perfect crystal, and the semilocal search for the defect's structures."]}}